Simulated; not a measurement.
{"formula": "La2HfVN5", "space_group": "Cmc2_1", "property": "electric field gradients and quadrupole couplings", "method": {"name": "r²SCAN", "program": "dft", "known_error": "In our tests on 74 crystals, 83 quadrupole couplings of various elements lay typically 10% from the measured ones, and within 25% four times in five, though small ones can be far off."}, "notes": ["The gradients are for atoms at rest. Vzz is the tensor's principal value of largest size. A coupling is the size of eQVzz/h, for the isotope's tabulated quadrupole moment Q (Stone, IAEA, INDC(NDS)-0833, 2021). A site's number counts its element's sites in the structure's order.", "Spin–orbit coupling is left out, which can move the gradients at and beside Hf. In our tests it moved some heavy elements' by next to nothing, and Bi's in Bi₂Se₃ by over half.", "The remaining notes are on the crystal's structure and ground state.", "The gap in r²SCAN is typically 20 to 30% too narrow, by our tests."], "caution": "Some of these results are doubtful; see the notes after them.", "structure": {"cell": {"a": 3.385, "b": 14.308, "c": 10.668}, "sites": [["La", "4a", 0, 0.1142, 0], ["La", "4a", 0, 0.136, 0.3448], ["Hf", "4a", 0, 0.2028, 0.6397], ["V", "4a", 0, 0.4494, 0.2416], ["N", "4a", 0, 0.0353, 0.6657], ["N", "4a", 0, 0.2929, 0.0132], ["N", "4a", 0, 0.3284, 0.2843], ["N", "4a", 0, 0.3432, 0.6653], ["N", "4a", 0, 0.4953, 0.8857]], "relaxed_in": "r²SCAN", "starting_structure": "a calculated one from the Alexandria database"}, "values": {"sites": {"La1": {"Vzz_1e21_V_per_m2": -17.0, "asymmetry": 0.62, "isotope": "139La", "quadrupole_coupling_size_MHz": 84.6, "highest_NQR_line_MHz": 17.4}, "La2": {"Vzz_1e21_V_per_m2": 4.64, "asymmetry": 0.88, "isotope": "139La", "quadrupole_coupling_size_MHz": 23.1, "highest_NQR_line_MHz": 4.55}, "Hf": {"Vzz_1e21_V_per_m2": 17.2, "asymmetry": 0.03, "isotope": "177Hf", "quadrupole_coupling_size_MHz": 1399, "highest_NQR_line_MHz": 300}, "V": {"Vzz_1e21_V_per_m2": 4.8, "asymmetry": 0.73, "Vzz_axis": "at 76° to its shortest bond (to N)", "isotope": "51V", "quadrupole_coupling_size_MHz": 6.04, "highest_NQR_line_MHz": 1.22}, "N1": {"Vzz_1e21_V_per_m2": 1.13, "asymmetry": 0.82, "isotope": "14N", "quadrupole_coupling_size_MHz": 0.558, "highest_NQR_line_MHz": 0.533}, "N2": {"Vzz_1e21_V_per_m2": -0.83, "asymmetry": 0.94, "isotope": "14N", "quadrupole_coupling_size_MHz": 0.412, "highest_NQR_line_MHz": 0.406}, "N3": {"Vzz_1e21_V_per_m2": -1.27, "asymmetry": 0.91, "isotope": "14N", "quadrupole_coupling_size_MHz": 0.629, "highest_NQR_line_MHz": 0.615}, "N4": {"Vzz_1e21_V_per_m2": -1.68, "asymmetry": 0.76, "isotope": "14N", "quadrupole_coupling_size_MHz": 0.828, "highest_NQR_line_MHz": 0.779}, "N5": {"Vzz_1e21_V_per_m2": -1.3, "asymmetry": 0.06, "isotope": "14N", "quadrupole_coupling_size_MHz": 0.641, "highest_NQR_line_MHz": 0.491}}}, "ground_state": {"method": "r²SCAN", "program": "dft", "energy_above_hull_meV_per_atom": 23, "magnetic_order": "none"}, "notes_on_the_results": {"notes": ["By Löwdin's projections, V's d orbitals hold 3.51 electrons, and dxy + dx²−y² − (dxz + dyz)/2 − dz² is +0.10, with z along the axis of Vzz. These counts move charge from anions to cations, so they compare only between sites with like neighbours, and to about 0.03 electron. A positive imbalance makes Vzz more positive, but uneven p orbitals, which aren't counted, often outweigh it.", "Where the asymmetry is near 1, Vzz's sign and axis say little."]}, "run_times": {"this_property": ["r²SCAN single point with electric field gradients (18 atoms, 180 k-points): 46 s on 4 vCPUs (AMD EPYC).", "r²SCAN single point (18 atoms, 180 k-points): 2.1 min on 4 vCPUs (AMD EPYC).", "Together these used 11 vCPU-minutes."]}}